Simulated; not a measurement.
{"formula": "AuCd", "space_group": "Pm-3m", "property": "plasma frequency and Fermi velocity", "method": {"name": "r²SCAN", "program": "The DFT code and BoltzTraP2 26.3.1", "known_error": "In our tests on 28 metals, its plasma frequencies missed the measured ones by 13% in the median and were mostly too high, most of all in the magnets Fe and FeSn, at 1.7 and 2.6 times the measured."}, "notes": ["BoltzTraP2 interpolated the bands from 204 irreducible k-points. The sums over the Fermi surface are at 300 K, without spin–orbit coupling. The plasma frequency is Drude's, unscreened. All electrons are taken to have one mean free path λ, which isn't calculated. Correlations that make electrons heavier are left out."], "values": {"plasma_frequency_eV": 9.14, "rms_fermi_velocity_1e5_m_per_s": 15.6, "resistivity_times_mean_free_path_1e-16_ohm_m2": 9.25}, "structure": {"cell": {"a": 3.352}, "sites": [["Au", "1a", 0, 0, 0], ["Cd", "1b", 0.5, 0.5, 0.5]], "relaxed_in": "r²SCAN", "starting_structure": "a calculated one from the Materials Project"}, "ground_state": {"method": "r²SCAN", "program": "dft", "energy_above_hull_meV_per_atom": 5, "magnetic_order": "none"}, "notes_on_the_results": {"notes": ["On their own k-mesh, these sums have 0.25 states per eV and atom at the Fermi level.", "The remaining notes are on the crystal's structure and ground state.", "The crystal lies 5 meV per atom above another structure of this formula, a measured one (COD 1510073) in space group P31m."]}, "run_times": {"this_property": ["r²SCAN single point with band energies, 3 runs (2 atoms, 1,372 k-points): from 5 s (bands at 85 k-points) to 7 s (bands at 320 k-points) on 4 vCPUs (AMD EPYC), summing to 19 s.", "BoltzTraP2, band interpolation and Boltzmann transport, 2 runs (2 atoms, 3 bands): 9 s (85 irreducible k-points) and 9 s (204 irreducible k-points) on 4 vCPUs (AMD EPYC).", "Together these used 2.5 vCPU-minutes."]}}